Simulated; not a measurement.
{"formula": "Li2PaTi2S6", "space_group": "C2/m", "property": "magnetic ground state among collinear orders", "method": {"name": "r²SCAN", "program": "dft", "known_error": "On compounds of Ce, Yb and the actinides in our tests, it told rightly whether a magnet has a net moment or is an antiferromagnet in 29 of 41, and gave moments to 30 of 43 that have no magnetic order. Its competing phases and elements may have used any of our builds. Put on one zero, their energies agreed within 0.13 meV per atom in nine of ten, but about one magnetic run in fifty ended in another state."}, "notes": ["The moments are spins alone, and a site's is that within a sphere whose radius is about 0.4 of its atom's shortest bond.", "The values with spin–orbit coupling rest on a further run, with no atom moved and the spins started along c. All the others leave it out.", "Few compounds of Pa have been made, so a missing competing phase is likelier than usual.", "A partly filled 5f shell has several states in r²SCAN, and a calculation can end in one that is up to 0.1 eV per atom above the lowest, with another gap and another ranking of the magnetic orders.", "The moments on protactinium are the spins alone, without the orbital moment, which opposes the spin and is usually as large or larger. The real moments on protactinium, and their order, may be quite different, or they may vanish.", "r²SCAN puts the filled 5f levels of protactinium too high and the empty ones too low, which can close a gap.", "Without a U, r²SCAN can turn an insulating sulfide or selenide with moments into a metal, as r²SCAN did GaV₄S₈ in our tests, though most such metals had no gap in HSE06 either.", "r²SCAN can give a metal moments that are too large, or that the real one lacks, and can choose the wrong order."], "caution": "Some of these results are doubtful; see the notes after them.", "values": {"magnetic_order": "antiferromagnetic", "kind_of_order_is_decided_in_this_method": false, "net_moment_μB_per_formula_unit": 0.0, "site_moments_μB": {"Pa": [0.45, -0.45], "Ti": [0.9, -0.9]}, "with_spin_orbit": {"sizes_of_spin_moments_μB": {"Pa": 0.41, "Ti": 0.91}}, "without_it_on_the_same_k_points": {"sizes_of_spin_moments_μB": {"Pa": 0.46, "Ti": 0.9}}, "list_of_orders": [{"order": "the ground state's order (spins opposed in none of the Ti–Ti pairs at 3.62 Å, none of the Pa–Ti pairs at 3.63 Å, none of the Ti–Ti pairs at 3.67 Å, all of the Pa–Ti pairs at 6.52 Å and all of the Ti–Ti pairs at 6.54 Å)", "energy_meV_per_magnetic_atom": -3.2}, {"order": "parallel spins", "energy_meV_per_magnetic_atom": 0}, {"order": "spins opposed in none of the Ti–Ti pairs at 3.62 Å, half of the Pa–Ti pairs at 3.63 Å, half of the Ti–Ti pairs at 3.67 Å, half of the Pa–Ti pairs at 6.52 Å and 3/4 of the Ti–Ti pairs at 6.54 Å (0.2 μB on Pa)", "energy_meV_per_magnetic_atom": 18.9}, {"order": "spins opposed in all of the Ti–Ti pairs at 3.62 Å, none at 3.67 Å and all at 6.54 Å (0.1 μB on Pa)", "energy_meV_per_magnetic_atom": 31}]}, "structure": {"cell": {"a": 6.302, "b": 10.997, "c": 6.534, "beta": 108.95}, "sites": [["Li", "4g", 0, 0.1691, 0], ["Pa", "2c", 0, 0, 0.5], ["Ti", "4h", 0, 0.3356, 0.5], ["S", "4i", 0.2684, 0, 0.2614], ["S", "8j", 0.2498, 0.3235, 0.2642]], "relaxed_in": "r²SCAN", "starting_structure": "a calculated one from the Alexandria database"}, "ground_state": {"method": "r²SCAN", "program": "dft", "energy_above_hull_meV_per_atom": 32}, "notes_on_the_results": {"notes": ["By their coarse meshes of k-points, the list's energies can be several meV off.", "The magnetic order is undecided, since the lowest states are too close to rank with confidence. One of them has a net moment of 3.0 μB per formula unit, and the values are for another. Spins are parallel out to 6.34 Å, and opposed in all of the Pa–Ti pairs at 6.52 Å and in all of the Pa–Pa pairs at 6.53 Å. The spins form alternating (001) layers, 6.2 Å apart.", "This is the lowest state found from 17 collinear starts. The list's distances and energies, per Pa or Ti atom, are from rougher runs with fewer k-points, on the structure relaxed from parallel spins. With the full k-points, and relaxed only where that promised a gain, this state lies 3.2 meV per Pa or Ti atom below parallel spins. Relaxing this order promised next to no gain, so its structure is the one to which the parallel start relaxed. The list leaves out further states, from +24 up."]}}